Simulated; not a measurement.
{"formula": "La2O3", "space_group": "P-3m1", "property": "a dopant's or impurity's charge states, levels and formation energy", "of": {"defect": "Na on La's site"}, "series": ["Guests on La's site in La2O3 (P-3m1)", "Na on La's site in different crystals"], "results": {"r²SCAN": {"method": {"name": "r²SCAN supercell at one k-point, searched from several starting structures in PBEsol, corrected for its size, and set against HSE06's band edges, with the energies of the states that are stable or nearly so from a larger supercell of 120 atoms", "program": "VASP 6.6.1 for the supercells and the alignment of the band edges, and our DFT code for the host's permittivities, gap in HSE06 and competing phases, with our own scripts for the search, the relaxations and the size correction", "known_error": "As it's run here, against 16 measured levels of s and p elements on a site (12 in Si or Ge), this method was 0.09 eV off on average, or 7% of the gap (34% at worst), where guessing mid-gap is 31% off. That passed our mark. It gave no value for 2 more. The tests of the method as it's run here weren't blind: the calculation, and our rules for which values count, were refined after results on those cases had been seen, though nothing was fitted to them. Formation energies were checked only for 8 interstitial 3d metals in Si, and were 0.43 eV (16%) from measured ones on average, and mostly too low.", "formation_energies": "They are VASP's, all lowered by 0.04 eV, which is our DFT code's difference from it on single points at a charge of −2, each with its own elements. That is because VASP's PAW files here are lighter."}, "values": {"host_band_gap_in_HSE06_eV": 5.28, "stable_charges": [0, -2], "further_charges_may_be_stable": true, "transition_levels": [{"charges": "0/-2", "above_valence_band_eV": 1.25, "below_conduction_band_eV": 4.03}], "formation_energy_with_fermi_level_at_valence_band_top_eV": {"0": 2.29, "-2": 4.8}, "formation_energy_with_fermi_level_in_mid_gap_eV": -0.49, "growth_for_these_energies": {"favours_the_defect": "most", "chemical_potentials_from_elements_at_0_K_eV": {"Na": -1.8, "La": -7.53}, "in_equilibrium_with": ["O₂ gas at 1000 K and 1 bar", "solid NaLaO₂ from the Materials Project"]}}, "bader_charges": {"method": "Bader's partition of r²SCAN's density in our DFT code, on VASP's structures and spins, in units of e. They are usually much smaller than formal charges.", "by_the_cell's_charge": {"+1": {"guest": 0.87, "atom_that_it_replaces": 2.09, "nearest_neighbours": [{"element": "O", "count": 4, "mean_charge": -1.14, "in_the_perfect_crystal": -1.37}]}, "0": {"guest": 0.87, "atom_that_it_replaces": 2.09, "nearest_neighbours": [{"element": "O", "count": 4, "mean_charge": -1.22, "in_the_perfect_crystal": -1.37}]}, "−2": {"guest": 0.87, "atom_that_it_replaces": 2.09, "nearest_neighbours": [{"element": "O", "count": 3, "mean_charge": -1.39, "in_the_perfect_crystal": -1.37}]}}}, "second_code": {"method": "Our DFT code repeated the stable states in r²SCAN as single points on VASP's structures and spins, with its own PAW files and its own energies of the elements. It then searched each for a lower electronic state, with the spin free and the atoms held. The structures, the band edges, any change in a larger supercell and any hydrogen-like estimate are taken from the first calculation, so those aren't checked.", "levels_above_valence_band": {"(0/−2)": {"VASP_eV": 1.25, "dft_eV": 1.25, "difference_as_percent_of_the_gap": 0.0}}, "formation_energy_from_the_elements_in_mid_gap": {"VASP_eV": 5.28, "dft_eV": 5.24, "difference_as_percent": -0.8}, "search_by_charge": {"+1": "It found no state more than 0.05 eV lower.", "0": "It found no state more than 0.05 eV lower.", "−2": "It found no state more than 0.05 eV lower."}}}, "HSE06": {"method": {"name": "HSE06 supercell at one k-point, with the atoms relaxed from where r²SCAN left them after a search in PBEsol, and also from where the other hybrid did, and corrected for its size, with r²SCAN's changes of energy in a larger supercell of 120 atoms", "program": "Our DFT code, after the semilocal runs in VASP 6.6.1, with our own scripts for the search, the relaxations and the size correction", "known_error": "As it's run here, against 18 measured levels of s and p elements on a site (13 in Si or Ge), this method was 0.08 eV off on average, or 9% of the gap (36% at worst), and mostly too high, where guessing mid-gap is 32% off. That passed our mark. The tests of the method as it's run here weren't blind: the calculation, and our rules for which values count, were refined after results on those cases had been seen, though nothing was fitted to them."}, "values": {"host_band_gap_eV": 5.23, "stable_charges": null, "transition_levels": [{"charges": "+1/0", "above_valence_band_eV": null, "below_conduction_band_eV": null}, {"charges": "0/-2", "above_valence_band_eV": 1.37, "below_conduction_band_eV": 3.87}]}}, "DD-RSH-CAM": {"method": {"name": "DD-RSH-CAM supercell at one k-point, with the atoms relaxed from where r²SCAN left them after a search in PBEsol, and also from where the other hybrid did, and corrected for its size, with r²SCAN's changes of energy in a larger supercell of 120 atoms", "program": "Our DFT code, after the semilocal runs in VASP 6.6.1, with our own scripts for the search, the relaxations and the size correction", "known_error": "As it's run here, against 16 measured levels of s and p elements on a site (13 in Si or Ge), this method was 0.10 eV off on average, or 10% of the gap (42% at worst), and mostly too high, where guessing mid-gap is 31% off. That passed our mark. It gave no value for 2 more. The tests of the method as it's run here weren't blind: the calculation, and our rules for which values count, were refined after results on those cases had been seen, though nothing was fitted to them."}, "values": {"host_band_gap_eV": 6.23, "stable_charges": null, "transition_levels": [{"charges": "+1/0", "above_valence_band_eV": null, "below_conduction_band_eV": null}, {"charges": "0/-2", "above_valence_band_eV": 2.15, "below_conduction_band_eV": 4.08}]}}}, "agreement": "This defect has no settled list of stable charges in HSE06 or DD-RSH-CAM, so the functionals aren't compared on those, or on whether it has donor or acceptor levels. The one level that can be compared is (0/−2): r²SCAN, HSE06 and DD-RSH-CAM put it 24%, 26% and 35% of the way up their gaps, and differ by 11% of the gap. Levels that aren't settled in HSE06 and DD-RSH-CAM are left out of this comparison, and may differ more. These results aren't independent: the hybrids start from r²SCAN's structures and spins, or from each other's, and try no other charge, and r²SCAN takes HSE06's band edges.", "formation_energy_from_the_elements_in_mid_gap": {"about": "The guest comes from its element at 0 K, and any atom that it replaces returns to its own, so no compound limits their chemical potentials. The Fermi level is in the middle of HSE06's gap, and each method has its own lowest charge there. The elements have r²SCAN's structures and magnetic orders in each method, but for weak moments and moves worth under 0.05 eV, and any change that r²SCAN found in a larger supercell is added in each, except as the notes on HSE06 say. Unless it's noted otherwise, the r²SCAN and rev-vdW-DF2 values are VASP's, shifted by our DFT code's difference from it on single points in r²SCAN. The HSE06 value comes from the same code and supercells as its levels, with no dispersion forces. The rev-vdW-DF2 value comes from single points in VASP on r²SCAN's structures and spins, at each charge within 0.5 eV of the lowest in r²SCAN. HSE06's and rev-vdW-DF2's formation energies haven't been checked against measurements. HSE06's value rests on elemental La, and a hybrid is poorly suited to a metal with partly filled d bands.", "r²SCAN": {"program": "VASP, shifted towards our DFT code", "charge": -2, "energy_eV": 5.24}, "HSE06": {"program": "our DFT code", "charge": -2, "energy_eV": 5.28, "by_charge_with_fermi_level_at_valence_band_top_eV": {"0": 7.78, "−2": 10.52}}, "rev-vdW-DF2": {"program": "VASP, shifted towards our DFT code", "charge": -2, "energy_eV": 4.83}, "agreement": {"on_the_sign": "they agree", "spread_eV": 0.45, "spread_as_percent_of_the_mean_size": 9}}, "explaining_quantities": {"about": "These are for the first supercell, and the charges that came out stable, except those whose energy is only an estimate. Each functional relaxes from the last one's structure, and stops once it's predicted to gain under 8 meV more (16 in r²SCAN, after its first step), so distances may be a few hundredths of an Å off its own minimum, or still the last one's. One k-point can split bonds that should be equal, by as much as 6% for a soft centre in a narrow gap, and so a splitting of that size doesn't show a real distortion. A guest's move off its site may be false too. Orbitals are Kohn–Sham ones at the supercell's one k-point, which misses the band edges, and count from that functional's own valence-band top with no correction for the cell's charge, so they aren't transition levels. The nearest atoms needn't all be bonded.", "host_band_edges_on_r²SCAN's_structure_with_the_mean_potentials_aligned": {"r²SCAN": {"valence_band_top_eV": 0.0, "conduction_band_bottom_eV": 4.24}, "HSE06": {"valence_band_top_eV": -0.69, "conduction_band_bottom_eV": 4.59}}, "host_static_permittivity_in_r²SCAN_principal_values": [26.0, 26.0, 26.7], "r²SCAN": {"moments_and_shares": "within VASP's atomic spheres", "nearest_atoms_of_the_replaced_atom_Å": {"O": [2.36, 2.37, 2.36, 2.45, 2.73, 2.73, 2.73]}, "by_charge": {"+1": {"is_settled": false, "nearest_atoms_Å": {"O": [2.21, 2.24, 2.26, 2.38, 2.74, 3.13, 3.33]}, "guest_off_its_site_Å": 0.49, "largest_move_of_a_host_atom_Å": 1.99, "the_cell's_moment_μB": 1, "moment_on_the_guest_μB": 0.0, "highest_filled_orbital": {"eV": -0.02, "percent_on_the_guest": 0}, "lowest_empty_orbital": {"eV": 0.39, "percent_on_the_guest": 0}}, "0": {"nearest_atoms_Å": {"O": [2.24, 2.26, 2.26, 2.41, 2.88, 3.09, 3.35]}, "guest_off_its_site_Å": 0.37, "largest_move_of_a_host_atom_Å": 1.91, "the_cell's_moment_μB": 0, "highest_filled_orbital": {"eV": 0.03, "percent_on_the_guest": 0}, "lowest_empty_orbital": {"eV": 3.87, "percent_on_the_guest": 0}}, "-2": {"nearest_atoms_Å": {"O": [2.32, 2.33, 2.33, 2.92, 3.03, 3.03, 3.05]}, "guest_off_its_site_Å": 0.15, "largest_move_of_a_host_atom_Å": 0.63, "the_cell's_moment_μB": 0, "highest_filled_orbital": {"eV": 0.0, "percent_on_the_guest": 0}, "lowest_empty_orbital": {"eV": 4.38, "percent_on_the_guest": 0}}}}, "HSE06": {"moments_and_shares": "Hirshfeld's and Voronoi's, in our DFT code", "nearest_atoms_of_the_replaced_atom_Å": {"O": [2.36, 2.36, 2.36, 2.44, 2.73, 2.73, 2.73]}, "by_charge": {"+1": {"is_settled": false, "nearest_atoms_Å": {"O": [2.21, 2.26, 2.27, 2.39, 2.74, 3.1, 3.4]}, "guest_off_its_site_Å": 0.53, "largest_move_of_a_host_atom_Å": 1.97, "the_cell's_moment_μB": 1, "moment_on_the_guest_μB": 0.0, "highest_filled_orbital": {"eV": -0.03, "percent_on_the_guest": 0}, "lowest_empty_orbital": {"eV": 1.88, "percent_on_the_guest": 0}}, "0": {"is_settled": false, "nearest_atoms_Å": {"O": [2.25, 2.27, 2.27, 2.41, 2.89, 3.09, 3.35]}, "guest_off_its_site_Å": 0.36, "largest_move_of_a_host_atom_Å": 1.92, "the_cell's_moment_μB": 0, "highest_filled_orbital": {"eV": 0.01, "percent_on_the_guest": 0}, "lowest_empty_orbital": {"eV": 5.17, "percent_on_the_guest": 2}}, "-2": {"is_settled": false, "nearest_atoms_Å": {"O": [2.33, 2.34, 2.34, 2.91, 3.05, 3.05, 3.06]}, "guest_off_its_site_Å": 0.16, "largest_move_of_a_host_atom_Å": 0.63, "the_cell's_moment_μB": 0, "highest_filled_orbital": {"eV": 0.0, "percent_on_the_guest": 0}, "lowest_empty_orbital": {"eV": 5.43, "percent_on_the_guest": 0}}}}, "DD-RSH-CAM": {"moments_and_shares": "Hirshfeld's and Voronoi's, in our DFT code", "nearest_atoms_of_the_replaced_atom_Å": {"O": [2.36, 2.36, 2.36, 2.44, 2.73, 2.73, 2.73]}, "by_charge": {"+1": {"is_settled": false, "nearest_atoms_Å": {"O": [2.21, 2.26, 2.26, 2.39, 2.77, 3.09], "La": [3.43]}, "guest_off_its_site_Å": 0.53, "largest_move_of_a_host_atom_Å": 1.98, "the_cell's_moment_μB": 1, "moment_on_the_guest_μB": 0.0, "highest_filled_orbital": {"eV": -0.05, "percent_on_the_guest": 0}, "lowest_empty_orbital": {"eV": 3.48, "percent_on_the_guest": 1}}, "0": {"is_settled": false, "nearest_atoms_Å": {"O": [2.26, 2.27, 2.28, 2.4, 2.93, 3.1, 3.38]}, "guest_off_its_site_Å": 0.36, "largest_move_of_a_host_atom_Å": 1.96, "the_cell's_moment_μB": 0, "highest_filled_orbital": {"eV": 0.01, "percent_on_the_guest": 0}, "lowest_empty_orbital": {"eV": 6.3, "percent_on_the_guest": 2}}, "-2": {"is_settled": false, "nearest_atoms_Å": {"O": [2.33, 2.34, 2.34, 2.91, 3.07, 3.07, 3.08]}, "guest_off_its_site_Å": 0.17, "largest_move_of_a_host_atom_Å": 0.64, "the_cell's_moment_μB": 0, "highest_filled_orbital": {"eV": -0.02, "percent_on_the_guest": 0}, "lowest_empty_orbital": {"eV": 6.47, "percent_on_the_guest": 0}}}}}, "structure": {"host": {"relaxed_in": "r²SCAN", "relaxed_by": "our DFT code", "cell": {"a": 3.935, "c": 6.127}, "sites": [["La", "2d", "1/3", "2/3", 0.2462], ["O", "1a", 0, 0, 0], ["O", "2d", "1/3", "2/3", 0.6461]], "starting_structure": "a calculated one from the Materials Project"}, "defect_in_r²SCAN": {"supercell_vectors_Å": [[7.871, 0.0, -6.127], [-3.935, 6.816, -6.127], [3.935, 6.816, 6.127]], "the_16_nearest_atoms_from_the_guest_by_charge_Å": {"+1, not settled": [["O", -0.34, 2.14, 0.44], ["O", -1.01, -1.76, -0.94], ["O", 1.66, -1.45, 0.49], ["O", -0.46, -0.28, 2.32], ["O", 1.82, 0.87, -1.85], ["O", -0.3, -2.56, -1.77], ["O", -2.64, 0.94, -1.79], ["La", -0.39, 1.97, 2.82], ["La", 3.5, -0.22, -0.16], ["La", 1.53, -1.41, 2.87], ["La", 1.59, 3.23, -0.16], ["La", -0.36, 2.01, -3.11], ["O", -0.39, -0.26, -3.82], ["La", 1.7, -1.25, -3.27], ["La", -2.33, 3.15, -0.2], ["La", 1.67, -3.66, -0.12]], "0": [["O", -1.14, -1.64, -1.02], ["O", 1.77, -1.29, 0.53], ["O", -0.26, 2.2, 0.42], ["O", -0.35, -0.18, 2.38], ["O", 1.96, 0.98, -1.88], ["O", -0.19, -2.5, -1.81], ["O", -2.62, 1.12, -1.77], ["La", -0.31, 2.09, 2.82], ["La", 1.66, -1.28, 2.89], ["La", 3.61, -0.08, -0.14], ["La", 1.66, 3.33, -0.17], ["La", -0.27, 2.16, -3.13], ["La", 1.75, -1.14, -3.23], ["O", -0.3, -0.08, -3.83], ["La", 1.7, -3.49, -0.14], ["La", -2.26, 3.22, -0.22]], "-2": [["O", 1.96, -1.1, 0.57], ["O", -1.95, -1.15, 0.56], ["O", -0.04, 2.26, 0.56], ["O", -0.01, 0.01, 2.92], ["O", 0.04, -2.44, -1.8], ["O", 2.09, 1.27, -1.8], ["O", -2.15, 1.19, -1.8], ["La", 2.02, -1.12, 2.94], ["La", -2.0, -1.18, 2.94], ["La", -0.05, 2.33, 2.94], ["O", -0.01, 0.01, -3.8], ["La", 1.93, -1.14, -3.12], ["La", -1.97, -1.1, -3.12], ["La", 0.01, 2.26, -3.12], ["La", 1.98, -3.33, -0.11], ["La", 1.88, 3.4, -0.12]]}}}, "notes": {"on all the methods": ["Charges from +2 to −2 were calculated, in a supercell of 60 atoms whose images lie 10.0 Å apart. There, at one mean-value k-point, away from Γ, VASP relaxed 58 defect structures with PBEsol, and then, with r²SCAN, the best at each charge that the defect held. A relaxation stops, often at its first step in the second functional, once it is predicted to gain under 4 meV more in the first or 8 meV in the second (16 after its first step), and that gain is counted. One that runs out of steps may have up to 50 meV left. The size correction (after Kumagai and Oba) uses a static permittivity of 26 to 27 by axis. Of the structures in PBEsol, 28 began from random distortions, at charges of +1, 0 and −2, and 23 of these came to no usable end. Where PBEsol left other forms near the best there, the lowest few were relaxed in r²SCAN too. Last, four in PBEsol began from the best structure of a nearby charge. That stage found no clearly lower state that is counted. Since the first supercell's size can decide between close structures, two more of them, at a charge of −2, were relaxed in r²SCAN in a larger one too. No clearly lower state came of that.", "Much of the conduction-band bottom lies on La, whose 4f levels r²SCAN misplaces, so the defect's levels are less sure than usual.", "This Na has no valence electron left to give once the defect's charge is −2, so at 0 the further holes are on the host's atoms.", "Only the nearest neighbours are listed, so longer bonds may be left out.", "Every value leaves out spin–orbit coupling, which in r²SCAN hardly changes the host's gap.", "The host was relaxed with its symmetry kept. On a coarser k-mesh that both codes took, VASP's gap with the supercell's PAW files differs from our DFT code's in HSE06 by +0.012 eV (+0.2%), and in DD-RSH-CAM by +0.013 eV (+0.2%).", "DD-RSH-CAM's share of exact exchange comes from the electronic permittivity in r²SCAN, and wasn't made self-consistent. Fitted to the screening in the random-phase approximation on r²SCAN's bands, its inverse range is 1.44 Å⁻¹.", "The search can still miss a lower structure. In 91 settled defects of a random sample, twelve further random starting structures at each charge that they held lowered the least energy at some Fermi level by over 0.1 eV in 11, in r²SCAN's first supercell. The median of those falls was 0.4 eV (17% of the gap), and the largest 1.9 eV. Counting unstable charges too, 27 of 424 states fell by over 0.1 eV. This record's values include no such further random structures.", "To scale any error here, 0.1 eV is 1.9% of this crystal's gap in HSE06. The tests and other runs of ours that the methods' notes cite mostly used earlier builds of the programs."], "on r²SCAN": ["Aligned by the mean electrostatic potential, HSE06's valence-band top lies 0.69 eV below r²SCAN's, and its conduction-band bottom 0.35 eV above r²SCAN's, whose gap is 4.24 eV with the supercell's settings. Unless it is said below, a deep level stays put while those edges move, so its depth changes by that edge's shift.", "With r²SCAN, VASP also relaxed the states that are stable or nearly so in a larger supercell, of 120 atoms whose images lie 13.6 Å apart, and corrected them likewise. That changed their energies by −0.09 eV at +1, +0.05 eV at 0, +0.02 eV at −1, 0.00 eV at −1 with the hole trapped and +0.04 eV at −2. The results include those changes, while the structures and the relaxation that follows a capture are the first cell's. Any other charge takes the change of the nearest one that was repeated without a trapped carrier. Counting from the valence-band top, the first cell alone gave (+1/0) at 0.57 eV; (0/−2) at 1.26 eV. Not all of that is settled. A still larger cell might move (+1/0) by up to as much again, either way. For the charge +1 the larger cell seems to have fallen into a lower form. Relaxed again in r²SCAN from HSE06's structure, the first cell reaches a like one, 0.21 eV below its earlier state. So at that charge r²SCAN's structure, orbitals and any capture are that form's, as are any single points on it, while its energy is still the larger cell's.", "The level (0/−2) takes more than one electron at once (negative U), and there the charge −1 lies 0.26 eV higher with its hole self-trapped (and its self-interaction taken out).", "At a charge of −2, it has 3 O at 2.33 Å, where La had 7 O at 2.37 to 2.73 Å (of which 4 O are now 2.92 to 3.05 Å away). At a charge of 0, it has 5 O at 2.24 to 2.88 Å, where La had 7 O at 2.37 to 2.73 Å (of which 2 O are now 3.09 to 3.35 Å away), and lies 0.4 Å off the site, and one O atom has moved 1.9 Å off its site, and two O have formed a bond of 1.50 Å. At a charge of +1, with one unpaired electron and 74% of the atoms' spin on two O, it has 5 O at 2.21 to 2.74 Å, where La had 7 O at 2.37 to 2.73 Å (of which 2 O are now 3.13 to 3.33 Å away), and lies 0.5 Å off the site, and one O atom has moved 2.0 Å off its site, and two O have formed a bond of 1.36 Å.", "The following capture's numbers are only for information, and aren't settled, since one of its two states is never stable. At a charge of −1 the defect can capture an electron from the conduction-band bottom, which frees 4.29 eV. The atoms then move, by 3.9 amu^½ Å in mass-weighted distance, and give 0.92 eV to phonons, so the emission peaks at 3.38 eV. Of that relaxation, 0.39 eV is the correction for the cell's size, mostly for the ions' polarisation beyond it. The motion and its forces are only those within the cell. By the forces that set off that motion, the phonons' mean energy is 41 meV, and so the Huang–Rhys factor is 22. That makes the band 0.46 eV wide at half its height in the cold, and 0.56 eV at 300 K. The two states' parabolas cross 3.1 eV up, which is the classical barrier to capture without light. Any error in HSE06's gap passes into these energies. This capture is at the level (−1/−2), 0.99 eV above the valence-band top and 4.29 eV below the conduction-band bottom. That isn't among the levels above, since the state at a charge of −1 misses being stable by 0.26 eV where it comes nearest. In that state the hole traps itself. 74% of its orbital is on one O. The O's 5 bonds to La, of 2.46 to 2.75 Å, lengthen by between 0.05 and 0.19 Å. Farther out, one O at 5.32 Å moves most, by 0.28 Å inwards.", "At a charge of +1, but for the move of the valence-band top to HSE06's, holes are bound hardly more deeply than in the perfect crystal, if at all, and may lie on the host. So that charge isn't counted. Whether a charge more positive than 0 is stable isn't known, since that turns on an energy that this method can't give.", "These numbers aren't settled, and are only for information. With the Fermi level at the valence-band top, the formation energy came out at 1.59 eV at a charge of +1. Counted from the valence-band top, the runs put the level (+1/0) at 0.70 eV.", "With the Fermi level at the valence-band top, the formation energy is 3.81 eV at a charge of −1. By these runs that charge is never stable.", "O₂ is taken as no richer than at 1000 K and 1 bar, and all else is at 0 K. With the Fermi level less than 2.89 eV below the conduction-band bottom its energy is below zero, so it would form until it had pushed the Fermi level back.", "HSE06 often makes so wide a gap too narrow, by a few tenths of an eV or, in the widest, by over 2 eV, so levels may lie further from one edge or both than is given, and one just inside the true gap may be missed. The edges' error also passes into the formation energies of charged states, and of those with a shallow or localised carrier.", "The chemical potentials rest on energies at 0 K in r²SCAN, by our DFT code, of the elements, the host and any competing phases, each relaxed within its symmetry and searched for lower magnetic states in small cells. Those phases were picked from lists of known and predicted crystals by earlier calculations and learned potentials' estimates, so one may have been missed. Unmeasured cells that seem to be only the host with a little of the guest weren't counted.", "The potentials depend on a compound of which our lists have no measured structure. If it isn't really so stable, the defect would usually cost less.", "Between the charges +1 and 0 this Na's Bader charge changes by only 0.01 e, so the carriers that make that difference probably lie mostly on the host's atoms.", "Between the charges 0 and −2 this Na's Bader charge changes by only 0.01 e, so the carriers that make that difference probably lie mostly on the host's atoms."], "on HSE06": ["Our DFT code then relaxed the perfect cell and six of the defect's structures in HSE06, on the same lattice. The perfect cell's atoms moved by up to 0.01 Å, which gained 0.01 eV, and the defect's structures were given the same moves beforehand. The valence-band top and the gap of 5.23 eV are HSE06's by our DFT code for the crystal's own cell, whose atoms were relaxed likewise, but on a k-mesh and with its symmetry kept. That narrowed the gap by 0.05 eV.", "The study in r²SCAN has these doubts. At a charge of +1, but for the move of the valence-band top to HSE06's, holes are bound hardly more deeply than in the perfect crystal, if at all, and may lie on the host. So that charge isn't counted. Whether a charge more positive than 0 is stable isn't known, since that turns on an energy that this method can't give. The hybrid started only from its structures and what those became in the other hybrid, so a level beside a charge of +1 isn't settled here either.", "At each structure's end our DFT code searched for a lower electronic state, with the net spin free. The atoms were held in that search, so it can miss a state that is lower only once they have moved. For the states that count it found none more than 0.03 eV lower.", "At a charge of +1 the defect was also relaxed from the structure and spin that it has in DD-RSH-CAM, which gave no clearly lower state that it holds tightly.", "With r²SCAN, VASP also relaxed the states that are stable or nearly so in a larger supercell, of 120 atoms whose images lie 13.6 Å apart, and corrected them likewise. That changed their energies by −0.09 eV at +1, +0.05 eV at 0, 0.00 eV at −1 and +0.04 eV at −2. HSE06 wasn't run in that cell, and its energies at those charges are given the same changes. A still larger cell might move a level by up to as much again, either way. Any other charge takes the change of the nearest one that was repeated without a trapped carrier. Where its own hole is spread and not trapped, that state takes the change of the one without it. An exception is a charge of +1, where HSE06's energy is changed by +0.05 eV instead. There the larger cell seems to have fallen into a lower form that HSE06's cell already has, and whose gain would otherwise count twice. Relaxed in r²SCAN from HSE06's structure, and corrected likewise, the first cell too ends below its earlier energy, by at least the part that is left out.", "As the Fermi level rises through the gap, the defect's charge seems to go from +1 to 0, then −2. (+1/0) isn't settled, and came out 0.81 eV above the valence-band top and 4.43 eV below the conduction-band bottom. (0/−2) lies 1.37 eV above the valence-band top and 3.87 eV below the conduction-band bottom. It takes more than one electron at once (negative U), and there the charge −1 lies 0.62 eV higher.", "Counting from the valence-band top, the study from r²SCAN's energies, in HSE06's gap of 5.28 eV on r²SCAN's structure, has (+1/0) at 0.70 eV; (0/−2) at 1.25 eV. Not all of that study's levels are settled.", "At a charge of −2, it has 3 O at 2.34 Å, where La had 7 O at 2.36 to 2.73 Å (of which 4 O are now 2.91 to 3.06 Å away). At a charge of 0, it has 5 O at 2.25 to 2.89 Å, where La had 7 O at 2.36 to 2.73 Å (of which 2 O are now 3.09 to 3.35 Å away), and lies 0.4 Å off the site, and one O atom has moved 1.9 Å off its site, and two O have formed a bond of 1.48 Å. At a charge of +1, with one unpaired electron and 90% of the atoms' spin on two O, it has 5 O at 2.21 to 2.74 Å, where La had 7 O at 2.36 to 2.73 Å (of which 2 O are now 3.10 to 3.40 Å away), and lies 0.5 Å off the site, and one O atom has moved 2.0 Å off its site, and two O have formed a bond of 1.31 Å.", "The defect's own relaxation in HSE06 gained 0.48 eV at +1, 0.05 eV at 0, 0.42 eV at −1 and 0.02 eV at −2.", "The following capture's numbers are only for information, and aren't settled, since its level isn't. At a charge of +1 the defect can capture an electron from the conduction-band bottom, which frees 4.43 eV. The atoms then move, by 3.7 amu^½ Å in mass-weighted distance, and give 1.50 eV to phonons, so the emission peaks at 2.92 eV. Of that relaxation, 0.36 eV is the correction for the cell's size, mostly for the ions' polarisation beyond it. The motion and its forces are only those within the cell. By the forces that set off that motion, the phonons' mean energy is 93 meV, and so the Huang–Rhys factor is 16. That makes the band 0.88 eV wide at half its height in the cold, and 0.91 eV at 300 K. The two states' parabolas cross 1.4 eV up, which is the classical barrier to capture without light. Any error in HSE06's gap passes into these energies.", "HSE06 often makes so wide a gap too narrow, by a few tenths of an eV or, in the widest, by over 2 eV, so levels may lie further from one edge or both than is given, and one just inside the true gap may be missed.", "The search can miss holes that are trapped on separate anions, and the hybrid was given a further start for them only where its notes say so, on one choice of atoms. So a state with several holes may lie lower than any here, by some tenths of an eV or more, which would move or add levels on the valence band's side."], "on DD-RSH-CAM": ["Our DFT code then relaxed the perfect cell and six of the defect's structures in DD-RSH-CAM, on the same lattice. The perfect cell's atoms moved by up to 0.01 Å, which gained 0.03 eV, and the defect's structures were given the same moves beforehand. The valence-band top and the gap of 6.23 eV are DD-RSH-CAM's by our DFT code for the crystal's own cell, whose atoms were relaxed likewise, but on a k-mesh and with its symmetry kept. That narrowed the gap by 0.07 eV. DD-RSH-CAM's share of exact exchange falls from 100% at short range to 22% at long range, which is the inverse of the crystal's electronic permittivity, and is half way between at 0.3 Å.", "The study in r²SCAN has these doubts. At a charge of +1, but for the move of the valence-band top to HSE06's, holes are bound hardly more deeply than in the perfect crystal, if at all, and may lie on the host. So that charge isn't counted. Whether a charge more positive than 0 is stable isn't known, since that turns on an energy that this method can't give. The hybrid started only from its structures and what those became in the other hybrid, so a level beside a charge of +1 isn't settled here either.", "At each structure's end our DFT code searched for a lower electronic state, with the net spin free. The atoms were held in that search, so it can miss a state that is lower only once they have moved. For the states that count it found none more than 0.03 eV lower.", "At a charge of +1 the defect was also relaxed from the structure and spin that it has in HSE06, which gave the state that counts, whose gain on relaxing is from there.", "With r²SCAN, VASP also relaxed the states that are stable or nearly so in a larger supercell, of 120 atoms whose images lie 13.6 Å apart, and corrected them likewise. That changed their energies by −0.09 eV at +1, +0.05 eV at 0, 0.00 eV at −1 and +0.04 eV at −2. DD-RSH-CAM wasn't run in that cell, and its energies at those charges are given the same changes. A still larger cell might move a level by up to as much again, either way. Any other charge takes the change of the nearest one that was repeated without a trapped carrier. Where its own hole is spread and not trapped, that state takes the change of the one without it. An exception is a charge of +1, where DD-RSH-CAM's energy is changed by +0.05 eV instead. There the larger cell seems to have fallen into a lower form that DD-RSH-CAM's cell already has, and whose gain would otherwise count twice. Relaxed in r²SCAN from DD-RSH-CAM's structure, and corrected likewise, the first cell too ends below its earlier energy, by at least the part that is left out.", "As the Fermi level rises through the gap, the defect's charge seems to go from +1 to 0, then −2. (+1/0) isn't settled, and came out 1.65 eV above the valence-band top and 4.59 eV below the conduction-band bottom. (0/−2) lies 2.15 eV above the valence-band top and 4.08 eV below the conduction-band bottom. It takes more than one electron at once (negative U), and there the charge −1 lies 0.40 eV higher.", "Counting from the valence-band top, the study from r²SCAN's energies, in HSE06's gap of 5.3 eV, has (+1/0) at 0.70 eV; (0/−2) at 1.25 eV. That puts (+1/0) 4.58 eV and (0/−2) 4.03 eV below HSE06's conduction-band bottom. Not all of that study's levels are settled.", "At a charge of −2, it has 3 O at 2.34 Å, where La had 7 O at 2.36 to 2.73 Å (of which 4 O are now 2.91 to 3.08 Å away). At a charge of 0, it has 4 O at 2.26 to 2.40 Å, where La had 7 O at 2.36 to 2.73 Å (of which 3 O are now 2.93 to 3.38 Å away), and lies 0.4 Å off the site, and one O atom has moved 2.0 Å off its site, and two O have formed a bond of 1.45 Å. At a charge of +1, with one unpaired electron and 94% of the atoms' spin on two O, it has 5 O at 2.21 to 2.77 Å, where La had 7 O at 2.36 to 2.73 Å (of which 2 O are now 3.09 to 3.44 Å away), and lies 0.5 Å off the site, and one O atom has moved 2.0 Å off its site, and two O have formed a bond of 1.30 Å.", "The defect's own relaxation in DD-RSH-CAM gained 0.03 eV at +1, 0.08 eV at 0, 0.67 eV at −1 and 0.03 eV at −2.", "The following capture's numbers are only for information, and aren't settled, since one of its two states isn't counted as stable. At a charge of 0 the defect can capture an electron from the conduction-band bottom, which frees 3.68 eV. Its luminescence isn't settled, since a carrier has a wide orbital, which in so small a cell gains too much by exchange with itself, so these numbers are only for information. The atoms then rearrange, by 11.0 amu^½ Å in mass-weighted distance, and give 3.55 eV to phonons, so the emission peaks at 0.14 eV. Of that relaxation, 0.34 eV is the correction for the cell's size, mostly for the ions' polarisation beyond it. The motion and its forces are only those within the cell. An atom moves by 1.5 Å or more, even to the nearest copy of the final structure. By the forces that set off that motion, the phonons' mean energy is 18 meV, and so the Huang–Rhys factor is 198. That makes the band 0.59 eV wide at half its height in the cold, and 1.03 eV at 300 K. The two states' parabolas cross 0.00 eV up, which is the classical barrier to capture without light. Any error in DD-RSH-CAM's gap passes into these energies. This capture is at the level (0/−1), 2.55 eV above the valence-band top and 3.68 eV below the conduction-band bottom. That isn't among the levels above, since the state at a charge of −1 misses being stable by 0.40 eV where it comes nearest. In that state, with one unpaired electron and 88% of the atoms' spin on one O, it has 4 O at 2.29 to 2.49 Å, where La had 7 O at 2.36 to 2.73 Å (of which 3 O are now 3.12 to 3.21 Å away), and lies 0.4 Å off the site.", "In our tests on oxides of Zn, Cd or main-group metals, DD-RSH-CAM's gap was usually wider than the measured one, in nine of them by 0.7 eV on average. So this gap may be too wide, and levels may lie nearer one edge or both than is given.", "The search can miss holes that are trapped on separate anions, and the hybrid was given a further start for them only where its notes say so, on one choice of atoms. So a state with several holes may lie lower than any here, by some tenths of an eV or more, which would move or add levels on the valence band's side."]}, "run_times": ["HSE06 single point, with a search for lower states, in our DFT code, 2 runs (60 atoms): 229 to 447 s each on 8 vCPUs (Intel Xeon).", "HSE06 relaxation, with a search for lower states, in our DFT code, 8 runs (60 atoms): 379 to 8,745 s each on 8 vCPUs (AMD EPYC, Intel Xeon).", "HSE06 band edges of the host in our DFT code (5 atoms): 12 s on 16 vCPUs (AMD EPYC).", "HSE06 relaxation of the host's own cell in our DFT code (5 atoms): 23 s on 8 vCPUs (AMD EPYC).", "HSE06 band edges of the host in our DFT code (5 atoms): 26 s on 8 vCPUs (AMD EPYC).", "DD-RSH-CAM single point, with a search for lower states, in our DFT code, 2 runs (60 atoms): 1,300 to 1,398 s each on 8 vCPUs (Intel Xeon).", "DD-RSH-CAM relaxation, with a search for lower states, in our DFT code, 7 runs (60 atoms): 528 to 6,957 s each on 8 vCPUs (AMD EPYC, Intel Xeon).", "DD-RSH-CAM band edges of the host in our DFT code (5 atoms): 14 s on 16 vCPUs (AMD EPYC).", "DD-RSH-CAM relaxation of the host's own cell in our DFT code (5 atoms): 40 s on 8 vCPUs (Intel Xeon).", "DD-RSH-CAM band edges of the host in our DFT code (5 atoms): 98 s on 8 vCPUs (Intel Xeon).", "HSE06 single point of a reference in our DFT code, 2 runs (1 to 4 atoms): 18 to 67 s each on 8 vCPUs (AMD EPYC).", "r²SCAN single point, with a search for lower states, in our DFT code, 4 runs (60 atoms): 51 to 252 s each on 8 vCPUs (AMD EPYC, Intel Xeon).", "r²SCAN single point of a reference in our DFT code, 2 runs (1 to 4 atoms): 4 to 5 s each on 8 vCPUs (AMD EPYC).", "G₀W₀ of the host in our DFT code (5 atoms): 14 s on 16 vCPUs (AMD EPYC).", "G₀W₀ of a doped supercell in our DFT code (60 atoms): 70 s on 16 vCPUs (AMD EPYC)."]}